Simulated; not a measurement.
{"formula": "Li2UO4", "space_group": "Pnma", "property": "electric field gradients and quadrupole couplings", "method": {"name": "r²SCAN", "program": "dft", "known_error": "In our tests on 74 crystals, 83 quadrupole couplings of various elements lay typically 10% from the measured ones, and within 25% four times in five, though small ones can be far off."}, "notes": ["The gradients are for atoms at rest. Vzz is the tensor's principal value of largest size. A coupling is the size of eQVzz/h, for the isotope's tabulated quadrupole moment Q (Stone, IAEA, INDC(NDS)-0833, 2021). A site's number counts its element's sites in the structure's order. The gradients are calculated with harder PAW data than usual, which can change the gradients at elements other than U by about a tenth.", "Spin–orbit coupling is left out, which can move the gradients at and beside U. In our tests it moved some heavy elements' by next to nothing, and Bi's in Bi₂Se₃ by over half.", "The remaining notes are on the crystal's structure and ground state.", "Where empty 5f levels set the gap, that in r²SCAN can be far narrower than a hybrid functional's, and we haven't tested it against measurement.", "With spin–orbit coupling a gap in r²SCAN is usually too narrow, so it needn't be nearer the real one than the gap without."], "structure": {"cell": {"a": 10.513, "b": 6.061, "c": 5.11}, "sites": [["Li", "4a", 0, 0, 0], ["Li", "4c", 0.0746, 0.25, 0.4566], ["U", "4c", 0.262, 0.25, 0.0114], ["O", "4c", 0.1033, 0.25, 0.8212], ["O", "4c", 0.413, 0.25, 0.2201], ["O", "8d", 0.1636, 0.0142, 0.2653]], "relaxed_in": "r²SCAN", "starting_structure": "a measured one from the Crystallography Open Database"}, "values": {"sites": {"Li1": {"Vzz_1e21_V_per_m2": 0.075, "asymmetry": 0.58, "isotope": "7Li", "quadrupole_coupling_size_MHz": 0.072, "highest_NQR_line_MHz": 0.038}, "Li2": {"Vzz_1e21_V_per_m2": -0.079, "asymmetry": 0.39, "isotope": "7Li", "quadrupole_coupling_size_MHz": 0.076, "highest_NQR_line_MHz": 0.039}, "U": {"Vzz_1e21_V_per_m2": 42.3, "asymmetry": 0.17, "Vzz_axis": "towards a neighbouring O"}, "O1": {"Vzz_1e21_V_per_m2": 1.87, "asymmetry": 0.1, "isotope": "17O", "quadrupole_coupling_size_MHz": 1.15, "highest_NQR_line_MHz": 0.346}, "O2": {"Vzz_1e21_V_per_m2": 1.99, "asymmetry": 0.19, "isotope": "17O", "quadrupole_coupling_size_MHz": 1.23, "highest_NQR_line_MHz": 0.367}, "O3": {"Vzz_1e21_V_per_m2": 1.82, "asymmetry": 0.41, "isotope": "17O", "quadrupole_coupling_size_MHz": 1.13, "highest_NQR_line_MHz": 0.328}}}, "ground_state": {"method": "r²SCAN", "program": "dft", "energy_above_hull_meV_per_atom": 0, "magnetic_order": "none"}, "run_times": {"this_property": ["r²SCAN single point with electric field gradients (28 atoms, 120 k-points, 800 eV cutoff): 40 s on 16 vCPUs (AMD EPYC)."]}}